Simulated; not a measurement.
{"material": "I4/mmm NbGa₃(001) on P6₃/mcm Zr₅Si₃(10-10)", "family": "joints between two conductors", "design": {"substrate": "Zr5Si3", "film": "NbGa3", "fit": 1}, "method": "One abrupt interface between two stoichiometric slabs in vacuum, at 0 K, with the film strained to the substrate. Indices are on the axes of each space group's standard setting. Each crystal was relaxed beforehand in r²SCAN+rVV10 in VASP. The learned potential PET-MAD ranked its faces and endings, and with D3 chose the arrangement, and but for magnetic metals and some other magnets set the film's thinning and inner displacements and each slab's far face, which DFT holds as they are. r²SCAN+rVV10 in our DFT code (PAW, 480 eV, dipole correction) relaxed up to 6 Å on each side of the interface, and the same atoms of each slab alone, for up to three pairs of endings. The values are those of the pair with the highest work of separation less the cost of its two cuts, which is the potential's less what the bare slabs gain in DFT.", "check_against_measurements": {"summary": "The works were compared with published values for 30 pairs. The 6 pairs of solid elements, whose values rest on estimated surface energies, were 0.27 J/m² off (root mean square), but the 24 of a metal on a carbide, nitride or boride, mostly measured as liquid drops and then raised by 28% (the median by which the solid metals' calculated surface energies exceed their liquids' measured surface tensions), were 1.3 J/m² too high on average, and their differences hardly beat predicting none (1.15 against 1.26 J/m²). The work functions of 41 faces, nearly all of elements, were 0.31 eV off, and 0.11 eV too low on average. Works between other compounds, and the distance, are unchecked. About a fifth of the library was added after this comparison: most of its magnets, ordered alloys and semimetals, every crystal of over 24 atoms, and those with Pr, Nd or a noble gas.", "properties": {"work of separation": {"bar": "missed, with an error in a change of 1.18 J/m², against a bar of 0.45 and 1.44 for predicting no change", "least_change_taken_as_resolved": "1.45 J/m²"}, "contact potential": {"bar": "missed, with an error in a change of 0.41 eV, against a bar of 0.30 and 0.82 for predicting no change", "least_change_taken_as_resolved": "0.45 eV"}}}, "warnings": ["Nothing tests how far the two crystals would react in time, or whether this interface could be grown. Other faces, endings or oxygen contents can give very different values."], "substrate": {"formula": "Zr5Si3", "space_group": "P6_3/mcm", "lattice_lengths_A": [7.985, 7.985, 5.552], "face": "(10-10)", "cells_in_the_ending": 1, "outer_planes_before_relaxing": "Zr₂, Zr₂ at 0.5 Å, Si₂ at 0.9 Å, Si₂ at 2.5 Å", "on_the_relaxed_bare_face": "each element's outermost atom lies at a depth of 0.0 Å for Zr and 0.6 Å for Si", "bare_work_function_eV": 3.6}, "film": {"formula": "NbGa3", "space_group": "I4/mmm", "lattice_lengths_A": [3.779, 3.779, 8.69], "face": "(001)", "cells_in_the_ending": 1, "outer_planes_before_relaxing": "Ga₂, NbGa at 2.2 Å", "on_the_relaxed_bare_face": "each element's outermost atom lies at a depth of 0.0 Å for Ga and 2.2 Å for Nb", "note": "The lattice lengths are the unstrained crystal's, and the bare levels the strained film's.", "bare_work_function_eV": 4.68}, "fit": "6 cells of NbGa₃(001) on 2 of Zr₅Si₃(10-10), with [110] along [0001], in 88.7 Å² and 136 atoms; the film is strained by +3.9% and −0.4% in the plane and −0.7% along its normal", "values": {"work_of_separation_J_per_m2": 3.62, "shortest_distance_across_A": 2.75, "contact_potential_eV": 1.08}, "standard_errors": {"work_of_separation_J_per_m2": 0.11, "contact_potential_eV": 0.55, "shortest_distance_across_A": 0.1}, "definitions": {"work_of_separation_J_per_m2": "The energy to part the interface into two relaxed slabs, with the film still strained.", "shortest_distance_across_A": "The shortest distance between an atom of the substrate and one of the film.", "contact_potential_eV": "The film's work function less the substrate's, on the bare faces that join.", "standard_errors": "Rough allowances for tied endings, a field in a slab, charge in r²SCAN's bands or a semimetal's gap on the k-mesh. They aren't statistical, and leave out the method's own error."}, "search": ["the learned potential PET-MAD, with D3's dispersion, relaxed 48 placings of 6 pairs of endings, and has a work of separation of 3.67 J/m² for this one", "Zr₅Si₃ ends, before relaxing and in one cell of its face, in Zr₂, Zr₂ at 0.5 Å, Si₂ at 0.9 Å, Si₂ at 2.5 Å", "NbGa₃ ends, before relaxing and in one cell of its face, in Ga₂, NbGa at 2.2 Å"], "other_endings": ["in the same DFT with Zr₅Si₃ ending in Si₂, Zr₂ at 0.4 Å, Zr₂ at 0.9 Å, Zr₂Si₂ at 2.7 Å and NbGa₃ ending in NbGa, Ga₂ at 2.2 Å, which ranks 0.08 J/m² behind: contact potential −0.01 eV and work of separation 3.39 J/m², with a bare work function of 4.45 eV for Zr₅Si₃, a bare work function of 4.44 eV for NbGa₃ and Ga–Si nearest across (its joined cell's furthest atom, of Ga, moved 0.48 Å)", "in the same DFT with NbGa₃ ending in NbGa, Ga₂ at 2.2 Å, which ranks 0.16 J/m² behind: contact potential +0.84 eV and work of separation 3.35 J/m², with a bare work function of 4.44 eV for NbGa₃ and Ga–Si nearest across (its joined cell's furthest atom, of Ga, moved 0.72 Å)", "another pair of endings ties with the first, in this ranking or in the potential's alone, so its values could have come first"], "bonding": "shortest distance across 2.75 Å (Ga–Zr, the film's atom first); contacts within 1.17 times their covalent radii and 0.7 Å of both atoms' shortest: Ga–Zr 27.1 per nm² at 2.75–3.03 Å", "structure": {"cell_A": [[5.552, 0.0, 0.0], [0.0, 15.971, 0.0], [0.0, 0.0, 38.4]], "symbols": "Zr Zr Si Si Zr Zr Zr Zr Si Si Si Si Zr Zr Zr Zr Zr Zr Si Si Zr Zr Zr Zr Si Si Si Si Zr Zr Zr Zr Zr Zr Si Si Zr Zr Zr Zr Si Si Si Si Zr Zr Zr Zr Zr Zr Si Si Zr Zr Zr Zr Si Si Si Si Zr Zr Zr Zr Nb Ga Ga Ga Nb Ga Ga Ga Nb Ga Ga Ga Nb Ga Ga Ga Nb Ga Ga Ga Nb Ga Ga Ga Nb Ga Ga Ga Nb Ga Ga Ga Nb Ga Ga Ga Nb Ga Ga Ga Nb Ga Ga Ga Nb Ga Ga Ga Nb Ga Ga Ga Nb Ga Ga Ga Nb Ga Ga Ga Nb Ga Ga Ga Nb Ga Ga Ga Nb Ga Ga Ga", "substrate_atoms": 64, "positions_from_the_learned_potential_A": [[4.16, 6.16, 6.6], [1.39, 1.83, 6.6], [4.17, 0.91, 6.6], [1.38, 7.08, 6.59], [4.16, 2.98, 8.25], [1.39, 5.0, 8.25], [0.0, 15.97, 8.87], [2.78, 0.0, 8.87], [1.39, 2.44, 9.19], [4.16, 5.55, 9.19], [4.17, 1.56, 10.75], [1.39, 6.42, 10.75], [0.0, 3.99, 11.12], [2.78, 3.99, 11.12], [1.39, 1.01, 11.68], [4.16, 6.97, 11.68], [4.16, 2.03, 13.43], [1.39, 5.96, 13.43], [4.16, 4.88, 13.43], [1.39, 3.11, 13.43], [4.16, 6.98, 15.16], [1.38, 1.01, 15.16], [0.01, 4.0, 15.75], [2.78, 3.99, 15.75], [1.39, 6.43, 16.13], [4.17, 1.55, 16.13], [4.17, 5.56, 17.61], [1.39, 2.43, 17.61], [5.53, 7.99, 18.06], [2.74, 8.0, 18.06], [1.45, 5.08, 18.62], [4.23, 2.9, 18.62], [4.16, 14.15, 6.6], [1.39, 9.81, 6.6], [4.17, 8.89, 6.6], [1.38, 15.07, 6.59], [4.16, 10.97, 8.25], [1.39, 12.99, 8.25], [0.0, 7.99, 8.87], [2.78, 7.99, 8.87], [1.39, 10.42, 9.19], [4.16, 13.53, 9.19], [4.17, 9.55, 10.75], [1.39, 14.4, 10.75], [0.0, 11.98, 11.12], [2.78, 11.98, 11.12], [1.39, 9.0, 11.68], [4.16, 14.96, 11.68], [4.16, 10.01, 13.43], [1.39, 13.94, 13.43], [4.16, 12.86, 13.43], [1.39, 11.09, 13.43], [4.16, 14.97, 15.15], [1.38, 8.98, 15.15], [0.01, 11.98, 15.7], [2.79, 11.98, 15.7], [1.38, 14.44, 16.1], [4.16, 9.52, 16.1], [4.18, 13.53, 17.59], [1.4, 10.42, 17.58], [5.52, 15.95, 18.06], [2.76, 15.97, 18.05], [1.45, 13.03, 18.46], [4.22, 10.92, 18.46], [1.57, 10.65, 31.28], [4.35, 10.64, 31.81], [2.96, 9.32, 29.27], [2.96, 11.98, 29.28], [4.34, 10.65, 27.02], [1.56, 10.65, 27.17], [2.96, 11.98, 24.93], [2.95, 9.32, 24.92], [1.55, 10.63, 22.81], [4.33, 10.63, 22.71], [3.05, 9.34, 20.61], [2.89, 11.95, 20.72], [1.57, 15.97, 31.28], [4.35, 15.97, 31.81], [2.96, 14.64, 29.27], [2.96, 1.33, 29.28], [4.34, 15.97, 27.02], [1.56, 15.97, 27.17], [2.96, 1.32, 24.92], [2.95, 14.64, 24.92], [1.59, 0.03, 22.76], [4.36, 15.95, 22.68], [3.06, 14.52, 20.54], [2.96, 1.25, 20.62], [4.35, 13.31, 31.28], [1.57, 13.3, 31.81], [0.19, 11.98, 29.27], [0.18, 14.64, 29.28], [1.56, 13.31, 27.02], [4.34, 13.31, 27.17], [0.17, 14.64, 24.92], [0.18, 11.98, 24.93], [4.32, 13.32, 22.81], [1.56, 13.32, 22.71], [0.12, 12.0, 20.72], [0.28, 14.61, 20.62], [1.57, 5.32, 31.28], [4.35, 5.32, 31.81], [2.96, 3.99, 29.27], [2.96, 6.65, 29.28], [4.34, 5.32, 27.02], [1.56, 5.32, 27.17], [2.95, 6.67, 24.91], [2.96, 4.0, 24.92], [1.55, 5.34, 22.73], [4.33, 5.31, 22.76], [2.89, 3.99, 20.75], [3.01, 6.69, 20.57], [4.35, 2.66, 31.28], [1.57, 2.66, 31.81], [0.19, 1.33, 29.27], [0.18, 3.99, 29.28], [1.56, 2.66, 27.02], [4.34, 2.66, 27.17], [0.18, 3.99, 24.92], [0.18, 1.32, 24.91], [4.32, 2.64, 22.73], [1.55, 2.67, 22.76], [0.23, 1.29, 20.58], [0.11, 3.99, 20.76], [4.35, 7.98, 31.28], [1.57, 7.98, 31.81], [0.19, 6.66, 29.27], [0.18, 9.32, 29.28], [1.56, 7.98, 27.02], [4.34, 7.98, 27.17], [0.18, 9.32, 24.92], [0.19, 6.66, 24.92], [4.37, 7.95, 22.76], [1.59, 8.0, 22.67], [0.19, 6.72, 20.62], [0.28, 9.43, 20.55]], "relaxed_positions_A": [[4.16, 6.16, 6.6], [1.39, 1.83, 6.6], [4.17, 0.91, 6.6], [1.38, 7.08, 6.59], [4.16, 2.98, 8.25], [1.39, 5.0, 8.25], [0.0, 15.97, 8.87], [2.78, 0.0, 8.87], [1.39, 2.44, 9.19], [4.16, 5.55, 9.19], [4.17, 1.56, 10.75], [1.39, 6.42, 10.75], [0.0, 3.99, 11.12], [2.78, 3.99, 11.12], [1.39, 1.01, 11.68], [4.16, 6.97, 11.68], [4.16, 2.03, 13.43], [1.39, 5.96, 13.43], [4.16, 4.88, 13.43], [1.39, 3.11, 13.43], [4.16, 6.98, 15.16], [1.38, 1.01, 15.16], [0.01, 3.98, 15.78], [2.78, 4.0, 15.78], [1.37, 6.44, 16.13], [4.15, 1.55, 16.13], [4.19, 5.56, 17.64], [1.41, 2.43, 17.64], [5.54, 8.0, 18.09], [2.76, 7.99, 18.08], [1.43, 5.11, 18.65], [4.2, 2.88, 18.65], [4.16, 14.15, 6.6], [1.39, 9.81, 6.6], [4.17, 8.89, 6.6], [1.38, 15.07, 6.59], [4.16, 10.97, 8.25], [1.39, 12.99, 8.25], [0.0, 7.99, 8.87], [2.78, 7.99, 8.87], [1.39, 10.42, 9.19], [4.16, 13.53, 9.19], [4.17, 9.55, 10.75], [1.39, 14.4, 10.75], [0.0, 11.98, 11.12], [2.78, 11.98, 11.12], [1.39, 9.0, 11.68], [4.16, 14.96, 11.68], [4.16, 10.01, 13.43], [1.39, 13.94, 13.43], [4.16, 12.86, 13.43], [1.39, 11.09, 13.43], [4.16, 14.98, 15.16], [1.38, 8.98, 15.16], [0.01, 11.97, 15.72], [2.79, 11.99, 15.72], [1.38, 14.45, 16.09], [4.15, 9.51, 16.09], [4.2, 13.52, 17.62], [1.42, 10.44, 17.62], [5.53, 15.97, 18.08], [2.77, 15.96, 18.09], [1.43, 13.05, 18.48], [4.21, 10.9, 18.48], [1.52, 10.65, 31.38], [4.3, 10.64, 31.91], [2.91, 9.32, 29.38], [2.91, 11.98, 29.38], [4.29, 10.65, 27.13], [1.51, 10.65, 27.27], [2.9, 11.98, 25.01], [2.9, 9.32, 25.01], [1.51, 10.64, 22.84], [4.29, 10.63, 22.74], [2.95, 9.34, 20.62], [2.85, 11.96, 20.72], [1.52, 15.97, 31.38], [4.3, 15.97, 31.91], [2.91, 14.64, 29.38], [2.91, 1.33, 29.38], [4.29, 15.97, 27.13], [1.51, 15.97, 27.27], [2.9, 1.32, 25.01], [2.9, 14.64, 25.01], [1.51, 0.03, 22.8], [4.29, 15.96, 22.76], [2.97, 14.56, 20.61], [2.9, 1.27, 20.65], [4.3, 13.31, 31.38], [1.52, 13.3, 31.91], [0.13, 11.98, 29.38], [0.13, 14.64, 29.38], [1.51, 13.31, 27.13], [4.29, 13.31, 27.27], [0.12, 14.64, 25.01], [0.13, 11.98, 25.01], [4.28, 13.32, 22.84], [1.51, 13.32, 22.74], [0.08, 11.99, 20.72], [0.17, 14.61, 20.62], [1.52, 5.32, 31.38], [4.3, 5.32, 31.91], [2.91, 4.0, 29.38], [2.91, 6.66, 29.38], [4.29, 5.32, 27.13], [1.51, 5.32, 27.27], [2.9, 6.66, 25.01], [2.9, 3.99, 25.01], [1.5, 5.33, 22.79], [4.28, 5.32, 22.8], [2.86, 3.99, 20.77], [2.91, 6.69, 20.63], [4.3, 2.66, 31.38], [1.52, 2.66, 31.91], [0.13, 1.33, 29.38], [0.13, 3.99, 29.38], [1.51, 2.66, 27.13], [4.29, 2.66, 27.27], [0.12, 3.99, 25.01], [0.13, 1.32, 25.01], [4.28, 2.65, 22.79], [1.5, 2.66, 22.8], [0.13, 1.29, 20.63], [0.08, 3.99, 20.77], [4.3, 7.99, 31.38], [1.52, 7.98, 31.91], [0.13, 6.66, 29.38], [0.13, 9.32, 29.38], [1.51, 7.98, 27.13], [4.29, 7.98, 27.27], [0.13, 9.32, 25.01], [0.13, 6.66, 25.01], [4.29, 7.95, 22.8], [1.51, 8.0, 22.76], [0.12, 6.72, 20.65], [0.19, 9.39, 20.61]], "largest_force_eV_per_A": 0.014}, "run_times": ["structure search with the learned potential PET-MAD and D3 (136 atoms): 226 s on 16 vCPUs (AMD EPYC).", "r²SCAN+rVV10 relaxation of a slab in our DFT code, 7 runs (64 to 136 atoms): 80 to 2,079 s each on 16 vCPUs (AMD EPYC, Intel Xeon).", "r²SCAN+rVV10 single point of a slab in our DFT code, 7 runs (64 to 136 atoms): 30 to 289 s each on 16 vCPUs (AMD EPYC, Intel Xeon)."]}